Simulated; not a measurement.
{"formula": "Ca8PtAg2", "space_group": "Cm", "property": "relaxed structure and formation energy", "method": {"name": "r²SCAN", "program": "dft", "known_error": "On alloys and other crystals with few anions or none in our tests, it missed measured formation enthalpies by 0.05 eV per atom and volumes by 1.5% on average. Its competing phases and elements may have used any of our builds. Put on one zero, their energies agreed within 0.13 meV per atom in nine of ten, but about one magnetic run in fifty ended in another state."}, "notes": ["A learned potential took the relaxation's first steps, and DFT finished it. No distortion of lower symmetry was looked for, except any that an order of spins or orbitals brings, so the crystal may be unstable against one.", "The values with spin–orbit coupling rest on a further run, with no atom moved. All the others leave it out.", "The hull is built from a list of measured and predicted phases of these elements, in the same method. Most of those were relaxed by a learned potential and then loosely by DFT, which in a few left the potential's cell as it was.", "In our tests the cohesive energies of 22 transition metals missed by 0.4 eV per atom on average, and a compound carries its elements' errors in proportion.", "The states at the Fermi level are averaged over about 0.1 eV.", "A label such as Ca1 counts that element's sites, in the structure's order.", "The formation energy is relative to fcc Ca, fcc Pt and fcc Ag.", "Our list of phases has no other structure of this formula, so none was compared."], "values": {"formation_energy_eV_per_atom": -0.292, "energy_above_hull_meV_per_atom": 71, "cohesive_energy_eV_per_atom": 2.85, "band_gap_eV": 0.0, "states_at_fermi_level_per_eV_per_atom": 0.69, "unenhanced_sommerfeld_coefficient_mJ_per_K2_per_mol_of_atoms": 1.62, "density_g_per_cm3": 3.36, "volume_Å3_per_atom": 32.9, "magnetic_order": "none", "formation_energy_with_spin_orbit_eV_per_atom": -0.285, "band_gap_with_spin_orbit_eV": 0.0, "states_at_fermi_level_with_spin_orbit_per_eV_per_atom": 0.69, "dimensions_of_bonding": 3, "is_polar": true, "nearest_neighbours_Å": {"Ca–Pt": 2.98, "Ca–Ag": 2.99}, "neighbours": {"Ca1": "1 Pt at 3.09 Å, 2 Ag at 3.46 Å and 9 Ca at 3.70 to 4.01 Å", "Ca2": "1 Pt at 3.00 Å, 2 Ag at 3.11 Å and 7 Ca (2 at 3.66, 2 at 3.72 and 3 at 3.90 Å)", "Ca3": "1 Pt at 3.04 Å, 2 Ag at 3.48 and 3.77 Å and 7 Ca at 3.66 to 3.85 Å", "Ca4 and Ca5": "1 Pt at 2.98 to 3.01 Å, 2 Ag at 2.99 to 3.20 Å and 9 Ca at 3.46 to 4.05 Å", "Pt": "8 Ca at 2.98 to 3.09 Å [square antiprism]", "Ag": "8 Ca at 2.99 to 3.77 Å"}, "lowest_mixture_of_other_formulas": [{"formula": "Ca3Ag", "space_group": "Pnma", "share_of_atoms": 0.591, "formation_energy_eV_per_atom": -0.178, "structure_is_by_analogy": true}, {"formula": "Ca5Pt2", "space_group": "C2/c", "share_of_atoms": 0.318, "formation_energy_eV_per_atom": -0.738, "structure_is_from": "the Materials Project"}, {"formula": "Ca5Ag3", "space_group": "I4/mcm", "share_of_atoms": 0.091, "formation_energy_eV_per_atom": -0.257, "structure_is_from": "the Materials Project"}], "energy_above_that_mixture_meV_per_atom": 71}, "structure": {"cell": {"a": 8.725, "b": 13.84, "c": 6.622, "beta": 115.14}, "sites": [["Ca", "2a", 0, 0, 0], ["Ca", "2a", 0.3211, 0, 0.6281], ["Ca", "4b", 0.1439, 0.3105, 0.7903], ["Ca", "4b", 0.3795, 0.3749, 0.4052], ["Ca", "4b", 0.4402, 0.1302, 0.1656], ["Pt", "2a", 0.6557, 0, 0.0289], ["Ag", "4b", 0.1906, 0.19, 0.3581]], "relaxed_in": "r²SCAN", "before_relaxation": {"source": "a calculated one from the Alexandria database", "space_group": "Cm", "cell": {"a": 8.796, "b": 13.944, "c": 6.537, "beta": 115.28}, "sites": [["Ca", "2a", 0, 0, 0], ["Ca", "2a", 0.3186, 0, 0.6233], ["Ca", "4b", 0.1474, 0.3102, 0.7956], ["Ca", "4b", 0.3797, 0.3754, 0.4115], ["Ca", "4b", 0.44, 0.1284, 0.1666], ["Pt", "2a", 0.6555, 0, 0.0268], ["Ag", "4b", 0.1823, 0.1908, 0.343]]}}, "notes_on_the_results": {"notes": ["No lower state came from starting with parallel or opposed spins. The first, coarse run had moments, which died in the relaxation."]}, "run_times": {"relaxation_and_ground_state": ["The learned potential PET-MAD, first guess at the structure, which DFT may not use (11 atoms): 13 s on 4 vCPUs (AMD EPYC).", "r²SCAN single point, 2 runs (11 atoms): 30 s (96 k-points, light settings) and 2.4 min (36 k-points, spin-polarised) on 4 vCPUs (Intel Xeon).", "r²SCAN single point, 11 runs (11 atoms): from 16 s (240 k-points) to 52 s (96 k-points, spin-polarised, light settings) on 16 vCPUs, summing to 4.8 min.", "r²SCAN relaxation (11 atoms, 105 k-points, spin-polarised, 5 steps): 62 s on 16 vCPUs (AMD EPYC).", "r²SCAN single point with band energies (11 atoms, 150 k-points, bands at 186 k-points): 50 s on 16 vCPUs (Intel Xeon).", "r²SCAN single point with density of states (11 atoms, 75 k-points, 600-point k-mesh for the density of states): 38 s on 16 vCPUs (Intel Xeon).", "r²SCAN+SOC single point with density of states (11 atoms, 75 k-points, 600-point k-mesh for the density of states): 2.4 min on 16 vCPUs (Intel Xeon).", "Together these used 2.8 vCPU-hours."]}}